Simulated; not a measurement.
{"formula": "Ra2GdSbO6", "space_group": "Fm-3m", "property": "relaxed structure and formation energy", "method": {"name": "r²SCAN", "program": "dft", "known_error": "On oxides and halides in our tests, it missed measured formation enthalpies by 0.07 eV per atom and volumes by 1% on average."}, "notes": ["DFT took every step of the relaxation. No distortion of lower symmetry was looked for, except any that an order of spins or orbitals brings, so the crystal may be unstable against one.", "The values with spin–orbit coupling rest on a further run, with no atom moved and the spins started along c. All the others leave it out.", "The hull is built from a list of measured and predicted phases of these elements, in the same method. Most of those were relaxed by a learned potential and then loosely by DFT, which in a few left the potential's cell as it was.", "Nearly all the compounds of Ra from which the hull is built are copies of like elements' compounds, so a missing competing phase is likelier than usual.", "Radium has no stable isotope, so this crystal is radioactive.", "The gap in r²SCAN is typically 20 to 30% too narrow, by our tests.", "r²SCAN can choose the wrong magnetic order, or give one to a crystal that really has none."], "caution": "Some of these results are doubtful; see the notes after them.", "values": {"formation_energy_eV_per_atom": -2.841, "energy_above_hull_meV_per_atom": 0, "cohesive_energy_eV_per_atom": 5.5, "band_gap_eV": 4.29, "gap_is_direct": true, "least_direct_gap_eV": 4.29, "density_g_per_cm3": 8.7, "volume_Å3_per_atom": 15.78, "magnetic_order": "ferromagnetic", "kind_of_order_is_decided_in_this_method": false, "net_moment_μB_per_formula_unit": 7.0, "formation_energy_with_spin_orbit_eV_per_atom": -2.835, "band_gap_with_spin_orbit_eV": 4.29, "dimensions_of_bonding": 3, "is_polar": false, "nearest_neighbours_Å": {"Sb–O": 2.01, "Gd–O": 2.28, "Ra–O": 3.04}, "neighbours": {"Ra": "12 O at 3.04 Å [RaO₁₂ cuboctahedron]", "Gd": "6 O at 2.28 Å [GdO₆ octahedron]", "Sb": "6 O at 2.01 Å [SbO₆ octahedron]", "O": "1 Sb at 2.01 Å, 1 Gd at 2.28 Å and 4 Ra at 3.04 Å"}, "shortest_distances_of_other_pairs_Å": {"Ra–Gd": 3.71, "Ra–Sb": 3.71}, "lowest_mixture_of_other_formulas": [{"formula": "Ra4Sb2O9", "space_group": "P6_3/mmc", "share_of_atoms": 0.75, "formation_energy_eV_per_atom": -2.391, "structure_is_by_analogy": true}, {"formula": "Gd2O3", "space_group": "Ia-3", "share_of_atoms": 0.25, "formation_energy_eV_per_atom": -3.722, "structure_is_from": "the Materials Project"}], "energy_above_that_mixture_meV_per_atom": -118}, "structure": {"cell": {"a": 8.578}, "sites": [["Ra", "8c", 0.25, 0.25, 0.25], ["Gd", "4a", 0, 0, 0], ["Sb", "4b", 0.5, 0.5, 0.5], ["O", "24e", 0.2661, 0, 0]], "relaxed_in": "r²SCAN", "before_relaxation": {"source": "a guess, made by putting other elements into another crystal's structure, with its cell estimated from like compounds, by learned potentials and a fit to DFT's volumes", "space_group": "Fm-3m", "cell": {"a": 8.638}, "sites": [["Ra", "8c", 0.25, 0.25, 0.25], ["Gd", "4a", 0, 0, 0], ["Sb", "4b", 0.5, 0.5, 0.5], ["O", "24e", 0.2656, 0, 0]]}}, "notes_on_the_results": {"notes": ["Another state ties with parallel spins, which are shown by convention.", "The lowest orders that were compared lie within 1 meV per magnetic atom of each other, so in this method the crystal would order only below about 10 K, if at all, unless other pairs of spins couple more strongly.", "Through its 12 O, Ra shares faces with 6 Ra, 4 Gd and 4 Sb, and corners with 12 Ra. Through its 6 O, Gd shares faces with 8 Ra, and corners with 6 Sb. Through its 6 O, Sb shares faces with 8 Ra, and corners with 6 Gd.", "The formation energy is relative to bcc Ra, ferromagnetic hcp Gd, rhombohedral Sb and O₂ molecules.", "No other structure of this formula was found to lie lower.", "The relaxed crystal is itself among the listed phases, one built by analogy with a form of Ba₂GdSbO₆.", "The magnetic order is undecided, since the lowest states are too close to rank with confidence.", "The gap depends on the order: in r²SCAN and on the same k-points, another state, with opposed spins and no net moment, has a gap that is 0.09 eV wider.", "The band gap is direct, at Γ. Both edges of the gap belong to the majority spin."]}, "run_times": {"relaxation_and_ground_state": ["r²SCAN single point, 6 runs (spin-polarised): from 12 s (10 atoms, 4×4×4 k-mesh) to 66 s (20 atoms, 108 k-points) on 4 vCPUs (Intel Xeon), summing to 2.9 min.", "r²SCAN relaxation (10 atoms, 4×4×4 k-mesh, spin-polarised, 5 steps): 59 s on 4 vCPUs (Intel Xeon).", "r²SCAN single point with band energies, 3 runs (10 atoms, spin-polarised): from 23 s (4×4×4 k-mesh, bands at 8 k-points) to 37 s (6×6×6 k-mesh, bands at 32 k-points) on 4 vCPUs (Intel Xeon), summing to 86 s.", "r²SCAN+SOC single point with band energies (10 atoms, 4×4×4 k-mesh, bands at 8 k-points): 2.1 min on 4 vCPUs (Intel Xeon).", "Together these used 30 vCPU-minutes."]}}